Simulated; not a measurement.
{"material": "amorphous SiO₂/largely crystalline HfO₂ with an oxide layer of 50% Al and 50% Sn", "family": "dipole layers between amorphous silica and largely crystalline hafnia", "design": {"dopant": "Al", "codopant": "Sn", "share": 50}, "added_cations_1e14_per_cm2": {"Al": 3.63, "Sn": 3.63}, "method": "Learned potentials made this structure. NEP89 quenched the two films, and PET-MAD relaxed them, and then, with every mass set to 25 u, melted the middle of the stack at 5000 K, held it at 3200 K for 4.5 ps, cooled it to 1400 K in 9 ps and then to 100 K, and relaxed it. r²SCAN at 500 eV (PAW, Γ point, dipole correction) then relaxed it for up to 12 steps, towards 0.12 eV/Å. Atoms tagged 0 stayed where the potentials put them, and those tagged 2 moved as one body. The undoped stacks' and crystalline oxides' values were calculated beforehand in the DFT code, with the same PAW files. A threshold shift is the vacuum step of a blank, which is the same stack with a layer of HfO₂, less this stack's.", "check_against_measurements": "This method missed its check: for six elements, differences between mean shifts were 0.32 V off, where 0.25 was allowed and predicting no change gives 0.44. That supports a large change's direction, and not its size. The other quantities are unchecked. Measured with Al alone, in other stacks: +40 mV for each 10¹⁴/cm² (Suarez-Segovia et al., IEEE Electron Device Letters), and +0.12 V for 0.56 nm of its oxide (Zheng et al., IEEE Transactions on Electron Devices, 2022). No measured shift was compared for Sn.", "limits": "There is no silicon channel, gate metal or fixed charge, and the layer was put at the interface by hand. The potentials have no explicit long-range electrostatics. PET-MAD's energies favour large dipoles more than r²SCAN's do, so it probably exaggerates differences between layers. The slab's free faces can set its gap. The melt's height is fixed by an assumed volume for each oxide, which the added thickness mostly repeats.", "note": "This is one small glass. Its step scatters from glass to glass by 0.6 to 1.2 V, depending on the layer, so only the mean of many is a prediction. A state's shares are as the DFT code divides it among the atoms, and another division would give other shares.", "zero_of_the_shifts": "The blank only adds HfO₂ to HfO₂, which should shift nothing, yet its vacuum step lies 0.26 ± 0.05 V from that of the stack with no layer, for an unknown cause. So the zero of these shifts is unsure by about that much, and those from the blank were mostly more negative than the measured ones.", "threshold_shift_of_all_cells_V": {"mean": 0.034, "standard_error": 0.079, "cells": 118, "mean_from_the_stack_with_no_layer": 0.298}, "r2SCAN": {"vacuum_step_hafnia_less_silica_eV": -0.468, "slab_gap_eV": 2.421, "highest_filled_state_shares": {"Si": 0.0, "O": 0.95, "Hf": 0.04, "Al": 0.0, "Sn": 0.01}, "lowest_empty_state_shares": {"Si": 0.02, "O": 0.57, "Hf": 0.02, "Al": 0.04, "Sn": 0.35}, "threshold_shift_V": -0.772, "largest_force_left_eV_per_angstrom": 0.111, "dopants": {"Al": {"effective_coordination_number": 3.89, "oxygen_bond_angstrom": 1.786, "share_of_its_oxygens_on_Si": 0.67, "share_of_its_oxygens_on_Hf": 0.17}, "Sn": {"effective_coordination_number": 4.43, "oxygen_bond_angstrom": 1.993, "share_of_its_oxygens_on_Si": 0.43, "share_of_its_oxygens_on_Hf": 0.43}}, "Si_O_Si_bridges": 41, "oxygens_on_one_Si": 14, "O_O_bonds": 0}, "structure_from_the_learned_potentials": {"cell_angstrom": [10.5, 10.5, 29.0], "elements": "Si Si O O O O Si Si O Si Si Si O O Si O O O O O Si Si Si O Si Si O O Si Si O Si O O O O O Si Si O O O O O O O O O O O Si O Si O O O Si O O O Si O O O O O O O O Si Si O O O O O Hf Hf Hf O O O Hf O O O O O Hf O Hf O Hf O O O O Hf O O Hf O Hf Hf Hf O O Hf Hf O Hf O O O O O Hf O O O O O Hf Hf Hf O Hf O Hf O O O O O O Hf O O O O O Hf O Hf O Al O Al Sn O O Al O O O Sn O O O Sn Sn O O O Al O", "tags": "1110111010001000001010101001111100010000111001100100101001011110011001011121111112121222212121211222122211121122221211122121211222111122222211211111111111111111111111", "positions_angstrom": [[0.101, 0.311, 11.102], [8.271, 0.879, 9.232], [2.042, 5.772, 9.668], [2.651, 1.291, 7.279], [4.522, 10.157, 13.596], [8.226, 8.806, 12.698], [4.798, 10.02, 12.024], [8.625, 1.405, 6.169], [7.005, 6.427, 12.284], [2.862, 2.906, 7.209], [1.826, 6.92, 8.562], [10.411, 3.842, 6.12], [1.79, 10.492, 15.931], [6.499, 3.457, 7.443], [7.624, 4.631, 7.487], [4.256, 3.054, 6.288], [7.015, 5.874, 6.663], [8.949, 10.359, 5.747], [5.806, 8.8, 11.808], [7.37, 8.236, 5.621], [9.504, 9.364, 13.541], [3.783, 0.12, 7.316], [2.286, 4.195, 9.893], [3.461, 9.398, 6.285], [7.182, 7.98, 11.777], [7.291, 8.768, 8.827], [8.755, 1.414, 7.813], [0.548, 4.04, 12.733], [10.399, 3.377, 11.367], [7.702, 3.827, 10.305], [9.174, 0.208, 14.432], [6.957, 5.896, 13.853], [2.096, 7.242, 5.416], [6.136, 8.044, 7.937], [7.091, 1.838, 5.683], [1.78, 3.404, 16.185], [9.135, 4.276, 7.032], [0.604, 6.722, 5.903], [6.324, 7.329, 6.474], [3.176, 3.6, 8.668], [0.085, 9.808, 12.371], [10.049, 8.196, 14.492], [7.919, 2.263, 9.949], [7.843, 4.937, 9.05], [9.776, 2.42, 5.538], [7.595, 7.969, 10.201], [1.72, 8.325, 9.41], [1.421, 3.504, 6.703], [3.222, 7.095, 7.739], [8.966, 4.138, 11.303], [3.409, 7.758, 6.261], [8.639, 8.682, 7.868], [5.916, 2.344, 12.196], [4.869, 7.239, 5.752], [6.236, 4.576, 14.354], [10.0, 7.893, 5.638], [8.78, 8.806, 6.22], [3.45, 9.536, 11.265], [7.026, 10.352, 9.075], [6.353, 3.603, 11.228], [1.919, 4.981, 15.633], [6.35, 7.2, 14.577], [1.48, 0.257, 10.245], [5.224, 0.85, 7.092], [3.758, 9.966, 8.777], [0.774, 3.574, 10.028], [3.063, 3.842, 11.253], [0.204, 5.249, 5.283], [0.657, 6.54, 7.521], [2.603, 9.619, 9.894], [5.748, 2.313, 6.571], [9.38, 0.059, 10.072], [4.521, 2.069, 15.7], [8.687, 0.902, 17.881], [7.966, 2.605, 23.712], [9.047, 6.199, 19.541], [7.498, 5.962, 18.11], [4.923, 4.361, 19.556], [5.238, 7.646, 19.54], [3.204, 0.763, 18.403], [0.858, 7.908, 17.967], [2.716, 6.11, 23.705], [10.169, 7.89, 19.586], [10.408, 2.608, 23.655], [7.247, 2.398, 15.937], [7.968, 6.104, 23.707], [2.709, 9.609, 23.709], [10.361, 7.86, 21.698], [9.112, 7.857, 23.284], [7.017, 2.052, 13.405], [6.526, 9.605, 22.184], [6.963, 9.418, 16.429], [9.113, 0.854, 23.287], [1.052, 6.318, 20.114], [7.639, 4.352, 21.895], [8.524, 6.782, 16.655], [5.844, 9.68, 19.947], [3.86, 0.856, 23.285], [5.112, 0.855, 21.7], [7.641, 0.852, 21.898], [2.258, 2.81, 18.441], [5.112, 7.854, 21.698], [3.86, 7.858, 23.282], [3.862, 4.357, 23.286], [10.091, 0.935, 19.446], [6.229, 4.25, 17.987], [4.71, 2.813, 13.198], [1.276, 6.11, 22.178], [7.366, 9.885, 18.29], [6.352, 5.927, 20.055], [6.526, 6.104, 22.183], [7.64, 7.856, 21.896], [5.112, 4.355, 21.702], [10.363, 0.856, 21.699], [1.113, 9.786, 19.792], [10.409, 6.109, 23.652], [2.383, 6.193, 18.524], [9.047, 9.611, 19.598], [6.251, 2.617, 20.03], [2.39, 7.86, 21.89], [2.391, 0.859, 21.893], [0.685, 1.479, 17.7], [6.525, 2.602, 22.185], [7.493, 2.628, 18.15], [1.273, 9.609, 22.179], [9.699, 2.74, 14.774], [4.837, 1.05, 19.629], [10.404, 9.609, 23.654], [1.276, 2.608, 22.181], [2.715, 2.609, 23.71], [2.442, 6.188, 16.5], [3.954, 9.278, 16.248], [8.926, 2.579, 19.774], [3.86, 6.099, 19.915], [5.151, 9.605, 23.652], [9.113, 4.353, 23.282], [5.157, 2.605, 23.658], [5.158, 6.109, 23.658], [7.961, 9.605, 23.717], [2.391, 4.358, 21.895], [3.692, 2.713, 19.93], [9.996, 4.361, 19.569], [10.362, 4.354, 21.696], [2.179, 9.55, 17.95], [2.105, 1.684, 13.995], [9.918, 4.374, 14.093], [3.477, 4.399, 18.118], [8.223, 1.654, 14.677], [2.77, 3.356, 13.111], [6.096, 1.004, 18.115], [3.424, 8.248, 18.706], [5.84, 2.939, 14.895], [2.8, 4.892, 14.275], [0.992, 2.542, 20.039], [0.337, 5.409, 15.203], [5.566, 8.106, 16.104], [8.75, 4.254, 17.928], [5.432, 6.764, 17.532], [10.335, 1.806, 11.696], [0.751, 1.707, 15.652], [3.62, 0.45, 15.124], [1.031, 4.524, 18.37], [5.441, 0.956, 11.479], [8.624, 5.614, 14.14], [9.566, 6.768, 15.318], [7.182, 7.932, 18.791]]}, "structure_after_r2SCAN": {"cell_angstrom": [10.5, 10.5, 29.0], "elements": "Si Si O O O O Si Si O Si Si Si O O Si O O O O O Si Si Si O Si Si O O Si Si O Si O O O O O Si Si O O O O O O O O O O O Si O Si O O O Si O O O Si O O O O O O O O Si Si O O O O O Hf Hf Hf O O O Hf O O O O O Hf O Hf O Hf O O O O Hf O O Hf O Hf Hf Hf O O Hf Hf O Hf O O O O O Hf O O O O O Hf Hf Hf O Hf O Hf O O O O O O Hf O O O O O Hf O Hf O Al O Al Sn O O Al O O O Sn O O O Sn Sn O O O Al O", "tags": "1110111010001000001010101001111100010000111001100100101001011110011001011121111112121222212121211222122211121122221211122121211222111122222211211111111111111111111111", "positions_angstrom": [[0.142, 0.435, 11.042], [8.238, 0.915, 9.236], [2.066, 5.8, 9.671], [2.651, 1.291, 7.279], [4.557, 10.341, 13.569], [8.258, 9.0, 12.618], [4.791, 10.19, 11.99], [8.625, 1.405, 6.169], [6.993, 6.626, 12.281], [2.862, 2.906, 7.209], [1.826, 6.92, 8.562], [10.411, 3.842, 6.12], [1.87, 10.89, 15.891], [6.499, 3.457, 7.443], [7.624, 4.631, 7.487], [4.256, 3.054, 6.288], [7.015, 5.874, 6.663], [8.949, 10.359, 5.747], [5.834, 9.007, 11.723], [7.37, 8.236, 5.621], [9.534, 9.587, 13.452], [3.783, 0.12, 7.316], [2.291, 4.224, 9.872], [3.461, 9.398, 6.285], [7.194, 8.156, 11.756], [7.291, 8.768, 8.827], [8.755, 1.414, 7.813], [0.562, 4.241, 12.681], [10.427, 3.488, 11.36], [7.692, 3.864, 10.302], [9.165, 0.441, 14.282], [6.974, 6.18, 13.862], [2.096, 7.242, 5.416], [6.136, 8.044, 7.937], [7.091, 1.838, 5.683], [1.932, 3.836, 16.063], [9.135, 4.276, 7.032], [0.604, 6.722, 5.903], [6.324, 7.329, 6.474], [3.176, 3.6, 8.668], [0.153, 9.94, 12.299], [10.138, 8.439, 14.374], [7.838, 2.296, 9.931], [7.843, 4.937, 9.05], [9.776, 2.42, 5.538], [7.622, 8.002, 10.194], [1.736, 8.335, 9.412], [1.421, 3.504, 6.703], [3.222, 7.095, 7.739], [8.956, 4.163, 11.294], [3.409, 7.758, 6.261], [8.639, 8.682, 7.868], [5.911, 2.509, 12.183], [4.869, 7.239, 5.752], [6.203, 4.89, 14.338], [10.0, 7.893, 5.638], [8.78, 8.806, 6.22], [3.43, 9.668, 11.273], [7.026, 10.352, 9.075], [6.331, 3.748, 11.19], [1.995, 5.419, 15.508], [6.426, 7.54, 14.532], [1.478, 0.319, 10.132], [5.224, 0.85, 7.092], [3.758, 9.966, 8.777], [0.765, 3.656, 9.99], [3.088, 3.881, 11.21], [0.204, 5.249, 5.283], [0.657, 6.54, 7.521], [2.596, 9.652, 9.888], [5.748, 2.313, 6.571], [9.376, 0.162, 10.079], [4.594, 2.385, 15.664], [8.864, 1.451, 17.736], [8.111, 3.202, 23.59], [9.19, 6.777, 19.41], [7.622, 6.499, 18.024], [5.067, 4.936, 19.432], [5.365, 8.228, 19.435], [3.362, 1.302, 18.327], [1.008, 8.455, 17.868], [2.861, 6.706, 23.584], [10.316, 8.453, 19.487], [10.553, 3.204, 23.533], [7.352, 2.792, 15.841], [8.113, 6.7, 23.585], [2.854, 10.205, 23.588], [10.506, 8.457, 21.576], [9.257, 8.454, 23.163], [7.041, 2.266, 13.365], [6.67, 10.201, 22.063], [7.037, 10.002, 16.254], [9.258, 1.451, 23.165], [1.194, 6.862, 19.978], [7.784, 4.948, 21.773], [8.578, 7.279, 16.512], [6.013, 10.26, 19.823], [4.005, 1.453, 23.163], [5.257, 1.452, 21.578], [7.786, 1.449, 21.777], [2.428, 3.352, 18.351], [5.257, 8.451, 21.576], [4.005, 8.454, 23.16], [4.007, 4.954, 23.164], [10.229, 1.49, 19.359], [6.382, 4.79, 17.86], [4.746, 3.048, 13.189], [1.421, 6.706, 22.057], [7.506, 10.448, 18.133], [6.491, 6.512, 19.933], [6.671, 6.7, 22.062], [7.785, 8.453, 21.775], [5.257, 4.952, 21.58], [10.508, 1.453, 21.577], [1.244, 10.34, 19.717], [10.554, 6.706, 23.53], [2.521, 6.74, 18.374], [9.178, 10.163, 19.456], [6.408, 3.199, 19.906], [2.535, 8.457, 21.769], [2.536, 1.456, 21.771], [0.868, 1.977, 17.643], [6.67, 3.199, 22.063], [7.653, 3.181, 18.054], [1.418, 10.206, 22.058], [9.776, 2.996, 14.735], [5.004, 1.619, 19.518], [10.549, 10.206, 23.532], [1.422, 3.205, 22.06], [2.86, 3.205, 23.589], [2.494, 6.662, 16.331], [4.074, 9.696, 16.204], [9.078, 3.136, 19.655], [3.992, 6.657, 19.781], [5.296, 10.201, 23.53], [9.258, 4.95, 23.16], [5.302, 3.201, 23.537], [5.303, 6.705, 23.536], [8.106, 10.202, 23.596], [2.536, 4.955, 21.773], [3.852, 3.287, 19.818], [10.164, 4.934, 19.449], [10.508, 4.951, 21.574], [2.31, 10.088, 17.894], [2.176, 2.014, 13.955], [9.945, 4.636, 14.039], [3.624, 4.947, 17.982], [8.276, 1.892, 14.638], [2.846, 3.68, 13.108], [6.262, 1.568, 18.008], [3.56, 8.806, 18.64], [5.907, 3.242, 14.854], [2.837, 5.315, 14.114], [1.136, 3.137, 19.924], [0.382, 5.711, 15.1], [5.724, 8.585, 16.012], [8.907, 4.809, 17.817], [5.531, 7.276, 17.452], [10.426, 1.918, 11.672], [0.887, 2.126, 15.625], [3.696, 0.786, 15.038], [1.175, 5.07, 18.215], [5.398, 1.142, 11.455], [8.64, 5.861, 14.121], [9.63, 7.057, 15.218], [7.286, 8.507, 18.612]]}, "run_times": ["melt and quench of 2 cells with the learned potential PET-MAD, 64 runs (166 atoms): 2,218 to 4,771 s each on 4 vCPUs (AMD EPYC, Intel Xeon).", "r²SCAN relaxation, 128 runs (166 atoms): 93 to 1,556 s each on 16 vCPUs (AMD EPYC, Intel Xeon).", "HSE06 single point, 4 runs (166 atoms): 420 to 564 s each on 16 vCPUs (AMD EPYC)."]}